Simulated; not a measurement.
{"formula": "Y2MgAu4Al3", "space_group": "P-4m2", "property": "optical response and colour of a metal", "method": {"name": "r²SCAN", "program": "dft", "known_error": "In our tests on 21 metals, its reflectance near 633 nm missed the measured one by 4 percentage points in the median, but by 19 to 28 in copper, TiN and AuAl₂, and in an earlier test by 38 in VN."}, "notes": ["The spectrum is that of independent particles, without local fields or spin–orbit coupling. The free electrons' damping isn't calculated, but taken as 0.1 eV. The transitions between bands are smeared by 0.1 eV, and their lifetimes, which would smooth peaks and dips, are left out.", "A reflectance is a flat surface's at normal incidence, and the colour is that of its mirror reflection in daylight. They and ε are means over polarisations. The film is free-standing and has that mean ε, and the sunlight is AM1.5G. The sphere is far smaller than the wavelength, and a value for a range is a mean over photon energy.", "r²SCAN puts the filled d bands of Au too high, so any transitions from them begin too low, in a true metal by some tenths of an eV.", "The lowest plasmon is taken as the first energy at which ε₁ rises through zero with an ε₂ under 2, or under 5 if that zero is sharp. The strongest peak of energy loss can lie far higher. Over 8 eV ε₁ often grazes zero, so the plasmon can be many eV wide, and another zero could have counted. Its energy hasn't been tested against measurement."], "structure": {"cell": {"a": 4.355, "c": 10.536}, "sites": [["Y", "2g", 0, 0.5, 0.2568], ["Mg", "1a", 0, 0, 0], ["Au", "1c", 0.5, 0.5, 0.5], ["Au", "1d", 0, 0, 0.5], ["Au", "2g", 0, 0.5, 0.8607], ["Al", "1b", 0.5, 0.5, 0], ["Al", "2g", 0, 0.5, 0.6289]], "relaxed_in": "r²SCAN", "starting_structure": "a calculated one from the Alexandria database"}, "values": {"unscreened_plasma_energy_of_free_electrons_eV": 4.85, "least_unscreened_plasma_energy_over_polarisations_eV": 3.94, "polarisation_of_plasmon_and_onset": "across c", "lowest_plasmon_eV": 11.32, "interband_onset_eV": null, "reflectance_percent": {"450 nm": 42, "550 nm": 59, "633 nm": 64, "650 nm": 66}, "permittivity_at_633_nm": {"ε1": -8.2, "ε2": 10}, "interband_ε2": {"0.5 eV": 74, "0.75 eV": 43, "1 eV": 28, "1.25 eV": 22, "1.5 eV": 20, "2 eV": 9.8, "3 eV": 8.4, "5 eV": 7.4}, "plasmonic_quality_−ε1/ε2_at_633_nm": 0.79, "colour_CIELAB": {"L*": 80, "a*": -2, "b*": 14, "C*": 14}, "sunlight_absorbed_by_an_opaque_piece_percent": 35, "daylight_through_a_10_nm_film_percent": 37, "width_of_hyperbolic_range_eV": 0.0, "absorption_of_a_small_sphere_in_water_um2_per_um3": {"400 to 700 nm": 26, "700 to 1350 nm": 4.9}, "mean_interband_ε2_from_800_to_2500_nm": 33}, "ground_state": {"method": "r²SCAN", "program": "dft", "energy_above_hull_meV_per_atom": 44, "magnetic_order": "none"}, "notes_on_the_results": {"notes": ["The free electrons' plasma energy is 4.85 eV (5.2 across c and 3.9 along c). The plasmon is given for light polarised across c, where the crystal conducts best. That polarisation's ε₁ first rises through zero at 3.19 eV, but with an ε₂ of 8.5 that is too damped to count as a plasmon. The lowest zero that is sharp, or has little loss, is the plasmon at 11.32 eV.", "Up to 8 eV, the mean ε₂ of the transitions between bands has a local peak of 11 at 3.8 eV. For light polarised across c, the ε₂ of the transitions between bands is already over 1 at 0.3 eV, the lowest energy that is looked at, so no onset is given. A clear window, in which it stays under 1 just above the plasmon, is looked for only where the plasmon lies under 5 eV.", "At 633 nm, by axis, ε is −6.7 + 11i across c and −11 + 9.4i along c. Depending on the polarisation, it reflects 60% across c and 72% along c, a contrast of 12 points.", "The absorption of a small sphere of it in water has no strong, clear peak between 0.5 and 5 eV, but rises to 68 μm² per μm³ by 5 eV. The sphere's plasmon needs ε₁ near −3.5 and a small ε₂.", "From 3.68 eV to 3.85 eV, ε₁ is negative for one polarisation and positive for another, and that is the widest of several such stretches. But to count as hyperbolic it has to be larger in size than ε₂ in both, and no such range is 0.05 eV wide. Within that stretch it comes nearest at 3.80 eV, where ε is 0.70 + 11i across c and −0.56 + 9.6i along c."]}, "run_times": {"this_property": ["r²SCAN single point with independent-particle optics (10 atoms, 294 k-points, 147-point k-mesh for the optics, 130 bands, k·p interpolation between the k-points): 71 s on 4 vCPUs (AMD EPYC)."]}}